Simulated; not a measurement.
{"formula": "C20H14N2O8", "space_group": "P-1", "property": "electric field gradients and quadrupole couplings", "method": {"name": "r²SCAN+rVV10", "program": "dft", "known_error": "In our tests on 74 crystals, 83 quadrupole couplings of various elements lay typically 10% from the measured ones, and within 25% four times in five, though small ones can be far off."}, "notes": ["The gradients are for atoms at rest. Vzz is the tensor's principal value of largest size. A coupling is the size of eQVzz/h, for the isotope's tabulated quadrupole moment Q (Stone, IAEA, INDC(NDS)-0833, 2021). A site's number counts its element's sites in the structure's order.", "Our tests had no ²H, and no ¹⁴N in a molecule. Where water or a CH₃, NH₃ or NH₄ group turns, a measured coupling is an average, and can be far smaller."], "caution": "Some of these results are doubtful; see the notes after them.", "structure": {"cell": {"a": 3.629, "b": 10.012, "c": 12.196, "alpha": 67.95, "beta": 83.53, "gamma": 84.18}, "sites": [["C", "2i", 0.034, 0.2123, 0.2861], ["C", "2i", 0.0462, 0.659, 0.321], ["C", "2i", 0.0966, 0.9774, 0.4589], ["C", "2i", 0.1134, 0.7295, 0.1888], ["C", "2i", 0.1142, 0.29, 0.1677], ["C", "2i", 0.1684, 0.0673, 0.3347], ["C", "2i", 0.2879, 0.5373, 0.3171], ["C", "2i", 0.3677, 0.6018, 0.1907], ["C", "2i", 0.3788, 0.0071, 0.2588], ["C", "2i", 0.4502, 0.0898, 0.1403], ["H", "2i", 0.015, 0.4016, 0.1253], ["H", "2i", 0.1345, 0.7344, 0.6615], ["H", "2i", 0.2092, 0.8664, 0.4832], ["H", "2i", 0.2754, 0.3869, 0.4774], ["H", "2i", 0.3796, 0.2961, 0.0092], ["H", "2i", 0.3846, 0.9501, 0.9219], ["H", "2i", 0.4926, 0.8962, 0.2929], ["O", "2i", 0.005, 0.8409, 0.1117], ["O", "2i", 0.1418, 0.3043, 0.6015], ["O", "2i", 0.4095, 0.4147, 0.3936], ["O", "2i", 0.4344, 0.4323, 0.8861], ["N", "2i", 0.3186, 0.2281, 0.0985]], "relaxed_in": "r²SCAN+rVV10", "starting_structure": "a measured one from the Crystallography Open Database"}, "values": {"sites": {"C1": {"Vzz_1e21_V_per_m2": 3.0, "asymmetry": 0.2}, "C2": {"Vzz_1e21_V_per_m2": 3.36, "asymmetry": 0.47}, "C3": {"Vzz_1e21_V_per_m2": 3.17, "asymmetry": 0.44}, "C4": {"Vzz_1e21_V_per_m2": 3.95, "asymmetry": 0.12}, "C5": {"Vzz_1e21_V_per_m2": -3.51, "asymmetry": 0.8}, "C6": {"Vzz_1e21_V_per_m2": 3.79, "asymmetry": 0.18}, "C7": {"Vzz_1e21_V_per_m2": -3.19, "asymmetry": 0.45}, "C8": {"Vzz_1e21_V_per_m2": 3.59, "asymmetry": 0.42}, "C9": {"Vzz_1e21_V_per_m2": 3.17, "asymmetry": 0.21}, "C10": {"Vzz_1e21_V_per_m2": -3.71, "asymmetry": 0.86}, "H1": {"Vzz_1e21_V_per_m2": 2.68, "asymmetry": 0.08, "isotope": "2H", "quadrupole_coupling_size_MHz": 0.185, "highest_NQR_line_MHz": 0.143}, "H2": {"Vzz_1e21_V_per_m2": 2.78, "asymmetry": 0.07, "isotope": "2H", "quadrupole_coupling_size_MHz": 0.192, "highest_NQR_line_MHz": 0.148}, "H3": {"Vzz_1e21_V_per_m2": 2.78, "asymmetry": 0.08, "isotope": "2H", "quadrupole_coupling_size_MHz": 0.192, "highest_NQR_line_MHz": 0.148}, "H4": {"Vzz_1e21_V_per_m2": 1.86, "asymmetry": 0.19, "isotope": "2H", "quadrupole_coupling_size_MHz": 0.128, "highest_NQR_line_MHz": 0.102}, "H5": {"Vzz_1e21_V_per_m2": 1.95, "asymmetry": 0.2, "isotope": "2H", "quadrupole_coupling_size_MHz": 0.135, "highest_NQR_line_MHz": 0.108}, "H6": {"Vzz_1e21_V_per_m2": 2.68, "asymmetry": 0.05, "isotope": "2H", "quadrupole_coupling_size_MHz": 0.185, "highest_NQR_line_MHz": 0.141}, "H7": {"Vzz_1e21_V_per_m2": 2.71, "asymmetry": 0.06, "isotope": "2H", "quadrupole_coupling_size_MHz": 0.187, "highest_NQR_line_MHz": 0.143}, "O1": {"Vzz_1e21_V_per_m2": -14.6, "asymmetry": 0.03, "isotope": "17O", "quadrupole_coupling_size_MHz": 9.01, "highest_NQR_line_MHz": 2.7}, "O2": {"Vzz_1e21_V_per_m2": -11.8, "asymmetry": 0.76, "isotope": "17O", "quadrupole_coupling_size_MHz": 7.32, "highest_NQR_line_MHz": 2.01}, "O3": {"Vzz_1e21_V_per_m2": 13.1, "asymmetry": 0.31, "isotope": "17O", "quadrupole_coupling_size_MHz": 8.12, "highest_NQR_line_MHz": 2.39}, "O4": {"Vzz_1e21_V_per_m2": -12.1, "asymmetry": 0.6, "isotope": "17O", "quadrupole_coupling_size_MHz": 7.47, "highest_NQR_line_MHz": 2.11}, "N": {"Vzz_1e21_V_per_m2": 2.09, "asymmetry": 0.89, "Vzz_axis": "at 88° to the line to its nearest atom, an H", "isotope": "14N", "quadrupole_coupling_size_MHz": 1.03, "highest_NQR_line_MHz": 1.01}}}, "ground_state": {"method": "r²SCAN+rVV10", "program": "dft", "energy_above_hull_meV_per_atom": 295, "magnetic_order": "none"}, "notes_on_the_results": {"notes": ["By Löwdin's projections, N's p orbital along the axis of Vzz holds 1.19 electrons, and the two across it 1.36 each on average. These counts move charge from anions to cations, so they compare only between sites with like neighbours, and to about 0.03 electron. In our tests an imbalance of under 0.2 electron followed the gradient poorly.", "Where the asymmetry is near 1, Vzz's sign and axis say little.", "The remaining notes are on the crystal's structure and ground state.", "Its volume ends 6% smaller than in the measured structure from which it began. The calculation leaves out thermal and zero-point expansion.", "In our tests on crystals of molecules, so narrow a gap in r²SCAN+rVV10 was typically 25 to 40% narrower than HSE06's, which may itself be too narrow."]}, "run_times": {"this_property": ["r²SCAN+rVV10 single point with electric field gradients (44 atoms, 108 k-points): 17 s on 16 vCPUs (AMD EPYC).", "r²SCAN+rVV10 single point (44 atoms, 108 k-points): 36 s on 16 vCPUs (AMD EPYC).", "Together these used 14 vCPU-minutes."]}}